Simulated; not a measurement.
{"formula": "Ag4CdSi2S7", "space_group": "Cc", "property": "point defect", "of": {"defect": "S vacancy", "site": ["S", "4a", 0.4312, 0.2795, 0.9381]}, "method": {"name": "r²SCAN supercell at one k-point, searched from several starting structures in PBEsol, corrected for its size, and set against HSE06's band edges", "program": "VASP 6.6.1, with our DFT code for the band edges and the permittivity, and pydefect 0.10.1 for the correction", "known_error": "Seven anion vacancies' levels were 0.6 eV from measured ones on average; formation energies were 0.5 eV off for Schottky and Frenkel pairs, nearly all in halides, and a like calculation of neutral oxygen vacancies was 0.8 eV off."}, "notes": ["The remaining notes are on the crystal's structure and ground state.", "r²SCAN puts Cu's and Ag's filled d levels too high, so such a compound's gap is typically 0.6 to 1.1 eV too narrow, and can close."], "caution": "Some of these results are doubtful; see the notes after them.", "structure": {"cell": {"a": 17.219, "b": 6.712, "c": 10.566, "beta": 93.35}, "sites": [["Ag", "4a", 0, 0.1034, 0], ["Ag", "4a", 0.0675, 0.2875, 0.3618], ["Ag", "4a", 0.219, 0.3033, 0.077], ["Ag", "4a", 0.2705, 0.1688, 0.46], ["Cd", "4a", 0.426, 0.1659, 0.1719], ["Si", "4a", 0.1362, 0.1856, 0.7157], ["Si", "4a", 0.3457, 0.3276, 0.7883], ["S", "4a", 0.0475, 0.3237, 0.8185], ["S", "4a", 0.1088, 0.1121, 0.1717], ["S", "4a", 0.1591, 0.3472, 0.5535], ["S", "4a", 0.2416, 0.1769, 0.8528], ["S", "4a", 0.3173, 0.3661, 0.2633], ["S", "4a", 0.3861, 0.1952, 0.6218], ["S", "4a", 0.4312, 0.2795, 0.9381]], "relaxed_in": "r²SCAN", "starting_structure": "a guess, made by putting other elements into another crystal's structure, and relaxing or resizing it with learned potentials"}, "values": {"host_band_gap_eV": 2.38, "stable_charges": [2, 0, -1, -2], "further_charges_may_be_stable": true, "transition_levels": [{"charges": "+2/0", "above_valence_band_eV": 0.83, "below_conduction_band_eV": 1.55}, {"charges": "0/-1", "above_valence_band_eV": 1.89, "below_conduction_band_eV": 0.49}, {"charges": "-1/-2", "above_valence_band_eV": 2.3, "below_conduction_band_eV": 0.08}], "formation_energy_with_fermi_level_at_valence_band_top_eV": {"+2": 0.11, "0": 1.77, "-1": 3.66, "-2": 5.96}, "formation_energy_with_fermi_level_in_mid_gap_eV": 1.77, "growth_for_these_energies": {"favours_the_defect": "most", "chemical_potentials_from_elements_at_0_K_eV": {"S": -0.55}, "in_equilibrium_with": ["elemental Ag", "solid SiS₂ from the Materials Project", "solid Ag₁₀Si₃S₁₁ from the Materials Project"]}, "opposite_growth": {"chemical_potentials_from_elements_at_0_K_eV": {"S": 0.0}, "in_equilibrium_with": ["elemental S"], "adds_to_formation_energy_eV": 0.55}, "unpaired_electrons": {"+2": 0, "0": 0, "-1": 1, "-2": 0}, "capture_of_a_carrier": {"charge_before": -1, "captures": "hole", "zero_phonon_line_eV": 1.89, "relaxation_energy_eV": 0.36, "mean_phonon_energy_meV": 26, "huang_rhys_factor": null, "classical_barrier_to_nonradiative_capture_eV": 1.63, "emission_peak_if_radiative_eV": 1.53, "emission_width_at_300_K_eV": 0.33}}, "ground_state": {"method": "r²SCAN", "program": "our DFT code", "energy_above_hull_meV_per_atom": 5, "magnetic_order": "none"}, "notes_on_the_results": {"notes": ["Charges from +2 to −2 were calculated, in a supercell of 84 atoms whose images lie 10.6 Å apart. There, at one mean-value k-point, away from Γ, VASP relaxed 13 defect structures with PBEsol, and then, with r²SCAN, the best at each charge that the defect held. A relaxation stops, often at its first step in the second functional, once it is predicted to gain under 4 meV more in the first or 8 meV in the second, and that gain is counted. One that runs out of steps may have up to 50 meV left. The size correction (after Kumagai and Oba) uses a static permittivity of 9.4 to 9.5 by axis. Of three sites it is on the one that is lowest at a charge of +2, by 0.29 and 1.04 eV in PBEsol. Its other charges were started only there, and on another site its levels may differ. Of the seven sites that S has, only three were calculated.", "Aligned by the mean electrostatic potential, HSE06's valence-band top lies 0.50 eV below r²SCAN's, and its conduction-band bottom 0.19 eV above r²SCAN's, whose gap is 1.69 eV with the supercell's settings. Unless it is said below, a deep level stays put while those edges move, so its depth changes by that edge's shift.", "The level (+2/0) is where those two charges cross, but the charge +1 may be stable between them, since not every starting structure settled in the search for a distortion that traps its electron. The charge of 0 may not be stable at all, since the state at a charge of +1 may lie lower.", "At a charge of +2, one Si atom nearby moves 1.3 Å away from the site, and then has 4 S at 2.09 to 2.19 Å. At a charge of 0, one Ag atom nearby moves 1.3 Å towards the site, and then has 1 Si at 2.57 Å, 2 S at 2.77 to 2.80 Å, 1 Cd at 2.81 Å and 1 Ag at 2.88 Å. At a charge of −1, with one unpaired electron and 59% of the atoms' spin on one Si, one Cd and two Ag, one Ag atom nearby moves 1.2 Å towards the site, and then has 1 Si at 2.58 Å, 3 S at 2.72 to 3.08 Å, 1 Ag at 2.78 Å and 1 Cd at 2.79 Å. At a charge of −2, one Ag atom nearby moves 1.3 Å towards the site, and then has 1 Si at 2.53 Å, 1 S at 2.68 Å, 1 Cd at 2.74 Å and 1 Ag at 2.76 Å.", "These energies put the crystal 5 meV per atom above its competing phases of other formulas, which is within the functional's error, so it is taken as level with them, which narrows the chemical potentials' range or fixes them.", "At a charge of −1 the defect can capture a hole from the valence-band top, which frees 1.89 eV. The atoms then move, by 6.6 amu^½ Å in mass-weighted distance, and give 0.36 eV to phonons, so the emission peaks at 1.53 eV. Of that relaxation, 0.09 eV is the correction for the cell's size, mostly for the ions' polarisation beyond it. The motion and its forces are only those within the cell. By the forces that set off that motion, the phonons' mean energy is 26 meV, and so the Huang–Rhys factor is 14. That makes the band 0.23 eV wide at half its height in the cold, and 0.33 eV at 300 K. The two states' parabolas cross 1.6 eV up, which is the classical barrier to capture without light. Any error in HSE06's gap passes into these energies. Stiff modes rule the phonons' mean energy, and far softer ones the atoms' motion, so that Huang–Rhys factor can't be trusted. In our tests in GaN, this method's emission peaks were 0.15 to 0.9 eV too low.", "That near the conduction-band bottom, and at so high a charge, (−1/−2) may not lie in the gap at all, given the error of the correction for the cell's size. Not every starting structure settled in the search for a distortion that traps an electron at a charge of +2, so a lower state at a charge of +1 may have been missed.", "These further numbers aren't settled. At a charge of +1 the search for a trapped electron found one that is bound by 1.25 eV, but its level reached the gap's other edge, where this method can't follow it. The distortion that traps the electron costs 0.89 eV, so that its light would peak at 0.25 eV. With a calculated band mass of 0.24 free-electron masses, a hydrogen-like model would bind the electron at a charge of +1 by roughly 0.15 eV.", "A separate search, for the crystal's doping limits, found this defect lower, with a formation energy at the valence-band top of 5.64 eV at a charge of −2, though perhaps on another site. So a stable charge or a level may be missing or wrong here.", "The level (−1/−2) lies inside r²SCAN's own conduction band, and would leave the gap if it moved with that edge to HSE06's. Only the nearest neighbours are listed, so longer bonds may be left out."]}, "run_times": {"this_property": ["Our DFT code, r²SCAN single point (28 atoms, 24 k-points): 44 s on 4 vCPUs (AMD EPYC).", "Our DFT code, HSE06 single point with band energies (28 atoms, 30 k-points, bands at 2 k-points): 7.4 min on 32 vCPUs (AMD EPYC).", "Our DFT code, r²SCAN single point with band energies (28 atoms, 36 k-points, bands at 4 k-points): 16 s on 16 vCPUs (AMD EPYC).", "Our DFT code, r²SCAN DFPT Γ-point phonons, permittivity and Born charges with their ground state (28 atoms, 24 k-points, further k-points of its own for the field's response): 5.5 min on 16 vCPUs (AMD EPYC).", "pydefect, finite-size charge corrections, 21 runs: 2 to 5 s each on 4 vCPUs, summing to 58 s.", "Its runs, timed or not, include those on the perfect crystal, and any on an element, but not those behind its hull of competing phases."]}}